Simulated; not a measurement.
{"formula": "La2Nb2O5S2", "space_group": "I4/mmm", "property": "band gap", "method": {"name": "HSE06, without phonons or spin–orbit coupling", "program": "dft", "known_error": "In our tests HSE06 left no gap in two magnets that are measured to have one of about 1 eV or more."}, "notes": ["The calculation keeps the crystal's symmetry, so it could miss a gap that needs orbitals or charges to order, or atoms to pair.", "Spin–orbit coupling, which is left out, can open a gap in a partly filled 4d or 5d shell.", "An atomic sphere holds only a third to three quarters of a 4d or 5d ion's spin.", "The remaining notes are on the crystal's structure and ground state.", "Without a U, r²SCAN can turn an insulating oxide or halide with moments into a metal.", "r²SCAN can give a metal moments that are too large, or that the real one lacks, and can choose the wrong order."], "caution": "The crystal's structure or ground state is in some doubt; see the notes after the results.", "values": {"band_gap_eV": 0.0, "sizes_of_the_largest_moments_within_atomic_spheres_μB": {"Nb": 0.34, "O": 0.1}}, "structure": {"cell": {"a": 4.068, "c": 22.856}, "sites": [["La", "4e", 0, 0, 0.3351], ["Nb", "4e", 0, 0, 0.0826], ["O", "2a", 0, 0, 0], ["O", "8g", 0, 0.5, 0.0958], ["S", "4e", 0, 0, 0.2016]], "relaxed_in": "r²SCAN", "starting_structure": "a calculated one from the Alexandria database"}, "ground_state": {"method": "r²SCAN", "program": "dft", "energy_above_hull_meV_per_atom": 93, "band_gap_eV": 0.0, "magnetic_order": "antiferromagnetic", "kind_of_order_is_decided_in_this_method": false}, "notes_on_the_results": {"notes": ["The remaining notes are on the crystal's structure and ground state.", "The magnetic order is undecided, since the lowest states are too close to rank with confidence."]}, "run_times": {"this_property": ["HSE06 single point with band energies (22 atoms, 50 k-points, bands at 6 k-points, spin-polarised): 63 s on 16 vCPUs (AMD EPYC).", "HSE06 single point with band energies (22 atoms, 50 k-points, bands at 6 k-points, spin-polarised): 59 s on 32 vCPUs (Intel Xeon).", "PBEsol+U single point, 4 runs (22 atoms, 16 k-points, spin-polarised): 10 to 35 s each on 4 vCPUs, summing to 88 s.", "PBEsol+U search for the lowest filling of the orbitals (22 atoms, 16 k-points, spin-polarised, light settings): 6.5 min on 4 vCPUs (Intel Xeon).", "PBEsol+U single point (22 atoms, 16 k-points, spin-polarised): 32 s on 4 vCPUs (Intel Xeon).", "Together these used 82 vCPU-minutes."]}}